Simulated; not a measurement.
{"material": "amorphous SiO₂/largely crystalline HfO₂ with an oxide layer of 75% Ta and 25% Sr", "family": "dipole layers between amorphous silica and largely crystalline hafnia", "design": {"dopant": "Ta", "codopant": "Sr", "share": 25}, "added_cations_1e14_per_cm2": {"Sr": 1.81, "Ta": 5.44}, "method": "Learned potentials made this structure. NEP89 quenched the two films, and PET-MAD relaxed them, and then, with every mass set to 25 u, melted the middle of the stack at 5000 K, held it at 3200 K for 4.5 ps, cooled it to 1400 K in 9 ps and then to 100 K, and relaxed it. r²SCAN at 500 eV (PAW, Γ point, dipole correction) then relaxed it for up to 12 steps, towards 0.12 eV/Å. Atoms tagged 0 stayed where the potentials put them, and those tagged 2 moved as one body. The undoped stacks' and crystalline oxides' values were calculated beforehand in the DFT code, with the same PAW files. A threshold shift is the vacuum step of a blank, which is the same stack with a layer of HfO₂, less this stack's.", "check_against_measurements": "This method missed its check: for six elements, differences between mean shifts were 0.32 V off, where 0.25 was allowed and predicting no change gives 0.44. That supports a large change's direction, and not its size. The other quantities are unchecked. Measured with Sr alone, in other stacks: the most negative of five caps of unknown dose (Kirsch et al., Applied Physics Letters, 2008), whose shifts were 0.25 to 0.6 V in size (Sivasubramani et al., VLSI Symposium 2007).", "limits": "There is no silicon channel, gate metal or fixed charge, and the layer was put at the interface by hand. The potentials have no explicit long-range electrostatics. PET-MAD's energies favour large dipoles more than r²SCAN's do, so it probably exaggerates differences between layers. The slab's free faces can set its gap. The melt's height is fixed by an assumed volume for each oxide, which the added thickness mostly repeats.", "note": "This is one small glass. Its step scatters from glass to glass by 0.6 to 1.2 V, depending on the layer, so only the mean of many is a prediction. A state's shares are as the DFT code divides it among the atoms, and another division would give other shares.", "zero_of_the_shifts": "The blank only adds HfO₂ to HfO₂, which should shift nothing, yet its vacuum step lies 0.26 ± 0.05 V from that of the stack with no layer, for an unknown cause. So the zero of these shifts is unsure by about that much, and those from the blank were mostly more negative than the measured ones.", "threshold_shift_of_all_cells_V": {"mean": -0.465, "standard_error": 0.065, "cells": 127, "mean_from_the_stack_with_no_layer": -0.205}, "r2SCAN": {"vacuum_step_hafnia_less_silica_eV": -2.209, "slab_gap_eV": 3.173, "highest_filled_state_shares": {"Si": 0.04, "O": 0.94, "Hf": 0.0, "Ta": 0.0, "Sr": 0.01}, "lowest_empty_state_shares": {"Si": 0.01, "O": 0.34, "Hf": 0.06, "Ta": 0.59, "Sr": 0.0}, "threshold_shift_V": -0.096, "largest_force_left_eV_per_angstrom": 0.069, "dopants": {"Sr": {"effective_coordination_number": 5.62, "oxygen_bond_angstrom": 2.602, "share_of_its_oxygens_on_Si": 0.38, "share_of_its_oxygens_on_Hf": 0.46}, "Ta": {"effective_coordination_number": 5.46, "oxygen_bond_angstrom": 1.975, "share_of_its_oxygens_on_Si": 0.37, "share_of_its_oxygens_on_Hf": 0.48}}, "Si_O_Si_bridges": 42, "oxygens_on_one_Si": 12, "O_O_bonds": 0}, "structure_from_the_learned_potentials": {"cell_angstrom": [10.5, 10.5, 30.0], "elements": "Si O Si Si Si O O Si O O Si O O O O O Si O Si O O O O Si O Si Si O O O O Si O O O Si Si Si O O O Si Si Si Si O Si O O O O O O Si O O Si O O O O O O O O O Si O O Si O O Hf Hf O O O O Hf O Hf O O O O O O O Hf O O O O Hf Hf O O O Hf Hf O O Hf Hf O O O Hf O O O O O O O Hf Hf O Hf O O O O O O O O Hf O Hf O Hf Hf O O Hf O Hf O Hf O Hf Hf O Ta O O O Sr Ta O O O O O Ta Ta O O Ta O Ta O Sr O O O O O", "tags": "0001010000011000011101010110001101000011101101101010110000110100111010112122212111221112112122221221222122112211222122111122111212112112212211111111111111111111111111111", "positions_angstrom": [[4.517, 4.554, 6.46], [3.075, 4.313, 7.153], [4.161, 9.939, 6.477], [0.038, 7.565, 12.172], [8.043, 7.101, 6.543], [4.53, 0.702, 10.409], [4.951, 3.144, 5.804], [3.866, 0.668, 8.958], [1.1, 3.578, 8.82], [8.564, 9.489, 8.909], [5.426, 1.963, 6.821], [10.245, 8.256, 10.705], [9.481, 2.405, 15.488], [9.339, 2.092, 8.548], [1.422, 2.11, 6.713], [8.844, 5.83, 5.946], [1.598, 0.598, 7.294], [7.666, 8.034, 10.975], [4.436, 10.201, 11.659], [1.506, 7.95, 12.805], [9.036, 8.365, 6.605], [3.984, 4.994, 12.097], [6.899, 2.22, 7.386], [7.06, 7.492, 14.933], [2.257, 0.732, 8.772], [5.532, 5.212, 11.455], [8.819, 9.051, 10.458], [7.51, 6.721, 8.04], [4.508, 1.939, 8.174], [8.569, 0.456, 6.651], [0.57, 10.438, 12.882], [9.017, 0.859, 15.772], [5.689, 4.797, 7.567], [8.844, 0.209, 14.277], [2.621, 10.382, 6.258], [6.006, 6.187, 8.339], [9.541, 4.578, 6.662], [8.461, 1.982, 7.167], [5.33, 8.885, 11.507], [5.63, 5.851, 9.909], [8.799, 10.282, 11.565], [9.264, 9.726, 7.441], [2.818, 4.126, 12.809], [1.929, 9.543, 12.941], [1.624, 3.633, 7.267], [1.59, 4.108, 11.757], [9.514, 9.99, 13.014], [5.227, 0.574, 6.006], [6.436, 3.985, 11.839], [0.638, 4.596, 6.403], [0.984, 3.215, 17.061], [5.017, 7.252, 7.618], [8.673, 10.358, 18.841], [6.509, 7.978, 12.106], [9.304, 4.631, 8.295], [4.519, 5.859, 5.469], [5.155, 7.275, 5.992], [0.322, 10.137, 7.486], [6.05, 6.475, 12.375], [3.3, 2.597, 13.081], [6.736, 7.377, 5.608], [6.832, 3.497, 16.69], [4.384, 8.617, 5.571], [4.37, 9.854, 8.117], [10.27, 5.993, 12.078], [9.748, 3.687, 10.75], [0.026, 4.39, 11.985], [8.979, 3.137, 6.145], [9.541, 8.355, 13.205], [10.008, 3.449, 9.18], [4.911, 0.435, 13.017], [10.016, 3.763, 13.399], [3.703, 2.914, 23.011], [1.862, 6.711, 20.354], [8.946, 1.503, 22.525], [3.705, 1.542, 24.485], [1.956, 4.032, 22.709], [3.617, 0.172, 20.403], [0.204, 2.917, 23.006], [7.496, 5.321, 20.408], [5.492, 1.252, 20.383], [2.012, 1.972, 15.262], [5.451, 1.503, 22.525], [3.701, 6.801, 24.456], [4.05, 5.448, 17.334], [0.164, 5.314, 20.592], [7.231, 7.837, 20.88], [1.958, 9.288, 22.697], [5.627, 6.23, 20.516], [3.862, 2.719, 20.78], [7.203, 4.362, 24.529], [1.852, 5.235, 18.783], [3.7, 4.359, 24.531], [0.206, 8.172, 22.977], [5.451, 5.51, 24.095], [8.952, 4.029, 22.714], [7.455, 0.856, 16.347], [3.709, 9.598, 24.515], [8.956, 0.247, 24.103], [10.434, 9.4, 18.291], [5.451, 4.029, 22.719], [0.205, 4.362, 24.524], [7.206, 8.168, 22.981], [3.558, 4.101, 19.18], [0.202, 6.802, 24.449], [5.449, 6.757, 22.503], [6.18, 2.128, 18.66], [9.086, 6.581, 20.392], [5.46, 9.286, 22.7], [1.956, 6.761, 22.499], [9.016, 2.725, 18.893], [3.99, 8.162, 17.123], [7.2, 1.544, 24.486], [0.208, 9.599, 24.515], [0.205, 1.543, 24.476], [8.861, 1.304, 20.372], [3.707, 8.169, 22.979], [7.2, 6.802, 24.458], [7.344, 3.988, 18.732], [3.556, 8.043, 20.733], [10.322, 7.793, 16.803], [9.314, 5.254, 18.353], [8.947, 6.758, 22.5], [7.21, 9.598, 24.52], [7.222, 2.607, 20.862], [3.64, 5.552, 20.614], [0.277, 0.094, 20.067], [1.955, 5.51, 24.088], [1.97, 2.567, 19.055], [7.201, 2.915, 23.012], [0.177, 2.593, 20.863], [7.144, 9.14, 19.303], [8.953, 5.509, 24.09], [1.742, 8.102, 18.783], [0.169, 7.868, 20.889], [5.458, 0.247, 24.104], [1.959, 1.505, 22.523], [0.241, 3.87, 19.136], [8.956, 9.287, 22.698], [1.959, 0.248, 24.101], [5.46, 10.161, 18.804], [1.888, 1.159, 20.49], [3.65, 9.094, 18.972], [7.485, 8.132, 16.395], [8.891, 6.565, 16.855], [4.08, 0.781, 16.267], [5.39, 2.33, 14.866], [7.135, 0.05, 20.765], [1.978, 6.645, 16.559], [3.807, 1.263, 14.324], [8.829, 7.83, 18.74], [3.967, 2.802, 17.537], [10.315, 5.233, 15.899], [5.494, 4.568, 19.312], [2.152, 0.108, 18.117], [5.291, 6.744, 17.116], [2.432, 1.756, 17.146], [8.169, 6.268, 14.984], [5.554, 7.564, 18.978], [5.899, 1.89, 16.72], [2.761, 10.041, 14.231], [0.484, 3.654, 15.175], [2.867, 9.811, 11.661], [7.364, 3.845, 13.973], [10.123, 0.106, 16.694], [5.604, 6.785, 15.23], [7.066, 5.887, 17.58], [2.059, 4.541, 14.271], [6.946, 8.443, 13.628]]}, "structure_after_r2SCAN": {"cell_angstrom": [10.5, 10.5, 30.0], "elements": "Si O Si Si Si O O Si O O Si O O O O O Si O Si O O O O Si O Si Si O O O O Si O O O Si Si Si O O O Si Si Si Si O Si O O O O O O Si O O Si O O O O O O O O O Si O O Si O O Hf Hf O O O O Hf O Hf O O O O O O O Hf O O O O Hf Hf O O O Hf Hf O O Hf Hf O O O Hf O O O O O O O Hf Hf O Hf O O O O O O O O Hf O Hf O Hf Hf O O Hf O Hf O Hf O Hf Hf O Ta O O O Sr Ta O O O O O Ta Ta O O Ta O Ta O Sr O O O O O", "tags": "0001010000011000011101010110001101000011101101101010110000110100111010112122212111221112112122221221222122112211222122111122111212112112212211111111111111111111111111111", "positions_angstrom": [[4.517, 4.554, 6.46], [3.075, 4.313, 7.153], [4.161, 9.939, 6.477], [0.054, 7.643, 12.161], [8.043, 7.101, 6.543], [4.556, 0.69, 10.392], [4.951, 3.144, 5.804], [3.866, 0.668, 8.958], [1.1, 3.578, 8.82], [8.564, 9.489, 8.909], [5.426, 1.963, 6.821], [10.291, 8.336, 10.695], [9.52, 2.558, 15.377], [9.339, 2.092, 8.548], [1.422, 2.11, 6.713], [8.844, 5.83, 5.946], [1.598, 0.598, 7.294], [7.707, 8.026, 10.906], [4.451, 10.153, 11.603], [1.505, 8.008, 12.845], [9.036, 8.365, 6.605], [4.024, 5.097, 12.047], [6.899, 2.22, 7.386], [7.12, 7.646, 14.773], [2.257, 0.732, 8.772], [5.568, 5.231, 11.411], [8.841, 9.076, 10.435], [7.51, 6.721, 8.04], [4.508, 1.939, 8.174], [8.569, 0.456, 6.651], [0.577, 10.507, 12.757], [9.061, 1.015, 15.64], [5.689, 4.797, 7.567], [8.862, 0.35, 14.163], [2.621, 10.382, 6.258], [6.006, 6.187, 8.339], [9.541, 4.578, 6.662], [8.461, 1.982, 7.167], [5.303, 8.816, 11.403], [5.629, 5.904, 9.899], [8.769, 10.327, 11.502], [9.264, 9.726, 7.441], [2.85, 4.203, 12.683], [1.925, 9.61, 12.897], [1.624, 3.633, 7.267], [1.623, 4.243, 11.631], [9.519, 10.08, 12.931], [5.227, 0.574, 6.006], [6.425, 3.967, 11.748], [0.638, 4.596, 6.403], [1.018, 3.362, 16.918], [5.017, 7.252, 7.618], [8.75, 10.535, 18.648], [6.533, 7.979, 12.003], [9.304, 4.631, 8.295], [4.519, 5.859, 5.469], [5.155, 7.275, 5.992], [0.322, 10.137, 7.486], [6.174, 6.458, 12.344], [3.312, 2.654, 12.896], [6.736, 7.377, 5.608], [6.866, 3.663, 16.474], [4.384, 8.617, 5.571], [4.37, 9.854, 8.117], [10.266, 6.078, 12.03], [9.742, 3.73, 10.737], [0.062, 4.489, 11.901], [8.979, 3.137, 6.145], [9.552, 8.45, 13.176], [10.008, 3.449, 9.18], [4.928, 0.394, 12.958], [10.067, 3.85, 13.308], [3.773, 3.124, 22.772], [1.926, 6.908, 20.112], [9.017, 1.713, 22.287], [3.776, 1.752, 24.247], [2.026, 4.242, 22.47], [3.693, 0.37, 20.19], [0.275, 3.127, 22.768], [7.547, 5.522, 20.192], [5.548, 1.452, 20.166], [2.048, 2.129, 15.112], [5.522, 1.713, 22.286], [3.771, 7.011, 24.218], [4.066, 5.627, 17.093], [0.241, 5.52, 20.39], [7.296, 8.043, 20.648], [2.029, 9.498, 22.458], [5.689, 6.439, 20.29], [3.95, 2.931, 20.558], [7.274, 4.572, 24.291], [1.903, 5.437, 18.554], [3.77, 4.569, 24.292], [0.277, 8.382, 22.738], [5.522, 5.72, 23.856], [9.022, 4.239, 22.476], [7.506, 1.014, 16.221], [3.78, 9.808, 24.276], [9.027, 0.457, 23.864], [10.496, 9.552, 18.117], [5.522, 4.24, 22.48], [0.276, 4.572, 24.285], [7.277, 8.378, 22.743], [3.618, 4.318, 18.952], [0.273, 7.012, 24.21], [5.519, 6.967, 22.264], [6.239, 2.333, 18.465], [9.147, 6.764, 20.167], [5.531, 9.496, 22.461], [2.026, 6.971, 22.26], [9.078, 2.92, 18.683], [4.063, 8.34, 16.906], [7.271, 1.754, 24.248], [0.278, 9.809, 24.276], [0.276, 1.753, 24.238], [8.927, 1.494, 20.146], [3.778, 8.379, 22.74], [7.271, 7.012, 24.219], [7.395, 4.177, 18.523], [3.643, 8.244, 20.498], [10.401, 7.972, 16.606], [9.373, 5.454, 18.181], [9.018, 6.968, 22.261], [7.28, 9.808, 24.282], [7.29, 2.818, 20.635], [3.698, 5.758, 20.384], [0.339, 0.296, 19.87], [2.025, 5.72, 23.849], [2.065, 2.779, 18.866], [7.271, 3.125, 22.773], [0.252, 2.792, 20.637], [7.198, 9.342, 19.07], [9.024, 5.719, 23.851], [1.823, 8.292, 18.552], [0.223, 8.082, 20.631], [5.529, 0.457, 23.865], [2.03, 1.715, 22.285], [0.305, 4.065, 18.933], [9.026, 9.497, 22.459], [2.029, 0.458, 23.862], [5.523, 10.37, 18.559], [1.958, 1.346, 20.267], [3.718, 9.296, 18.742], [7.552, 8.313, 16.211], [8.964, 6.749, 16.672], [4.123, 0.927, 16.124], [5.416, 2.444, 14.682], [7.189, 0.254, 20.534], [2.049, 6.895, 16.241], [3.839, 1.353, 14.175], [8.878, 8.012, 18.512], [4.031, 3.006, 17.319], [10.384, 5.4, 15.742], [5.549, 4.801, 19.062], [2.214, 0.307, 17.967], [5.341, 6.898, 16.926], [2.496, 1.941, 16.984], [8.229, 6.426, 14.818], [5.63, 7.764, 18.75], [5.938, 2.05, 16.54], [2.726, 10.158, 14.178], [0.535, 3.793, 15.049], [2.878, 9.79, 11.617], [7.416, 3.987, 13.848], [10.188, 0.257, 16.528], [5.664, 6.94, 15.056], [7.133, 6.062, 17.378], [2.112, 4.642, 14.132], [6.966, 8.578, 13.47]]}, "run_times": ["melt and quench of 2 cells with the learned potential PET-MAD, 64 runs (169 atoms): 2,132 to 3,980 s each on 4 vCPUs (AMD EPYC, Intel Xeon).", "r²SCAN relaxation, 128 runs (169 atoms): 130 to 752 s each on 16 vCPUs (AMD EPYC, Intel Xeon).", "HSE06 single point, 4 runs (169 atoms): 419 to 652 s each on 16 vCPUs (AMD EPYC)."]}